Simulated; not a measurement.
{"formula": "Rb3BiSe3", "space_group": "P2_13", "property": "surface energy and band edges", "of": {"face": "(1 0 0)", "termination": "Se, with Rb at 0.32 Å beneath it as cut"}, "method": {"name": "r²SCAN+rVV10 on a slab, with HSE06 for the band edges that are marked so", "program": "dft", "known_error": "In our tests on ten faces, ionisation energies were on average 0.4 eV off in HSE06 and 0.8 in r²SCAN, and up to 1.1 and 1.7 too low (MgO), and seven faces' affinities 0.3 and 0.4 eV off on average, and up to 0.9 and 1.2; the surface energy is untested."}, "notes": ["The band edges are the crystal's own, and leave out the face's states in the gap.", "The cut breaks 11.8 Rb–Se (3.37 to 3.65 Å) bonds per nm², for the two new faces together.", "The slab is bare and stoichiometric. A learned potential (PET-OMat) chose its cut and starting positions, from which r²SCAN+rVV10 relaxed it, with its middle held. A reconstruction may have been missed.", "The remaining notes are on the crystal's structure and ground state.", "Without spin–orbit coupling, the gap in r²SCAN+rVV10 of a compound of Pb, Bi or Po can be far wider than the real one, as it is in PbTe and Bi₂Te₃.", "With spin–orbit coupling a gap in r²SCAN+rVV10 is usually too narrow, so it needn't be nearer the real one than the gap without."], "caution": "The crystal's structure or ground state is in some doubt; see the notes after the results.", "values": {"surface_energy_J_per_m2": 0.29, "ionisation_energy_eV": 4.34, "electron_affinity_eV": 1.95, "ionisation_energy_hse06_eV": 4.65, "electron_affinity_hse06_eV": 1.75, "gap_at_face_eV": 2.21, "filled_surface_states_above_valence_top_eV": 0.19, "tensile_surface_stress_averaged_over_directions_N_per_m": 0.2, "outer_atoms_move_out_from_slab_middle_A": {"Se": 0.0}}, "structure": {"cell": {"a": 10.08}, "sites": [["Rb", "4a", 0.07, 0.07, 0.07], ["Rb", "4a", 0.3141, 0.3141, 0.3141], ["Rb", "4a", 0.8239, 0.8239, 0.8239], ["Bi", "4a", 0.5343, 0.5343, 0.5343], ["Se", "12b", 0.0015, 0.2177, 0.3893]], "relaxed_in": "r²SCAN+rVV10", "starting_structure": "a calculated one from the Materials Project", "slab": {"atoms": 84, "thickness_A": 30.2, "surface_cell": {"a": 10.08, "b": 10.08, "gamma": 90.0}}}, "ground_state": {"method": "r²SCAN+rVV10", "program": "dft", "energy_above_hull_meV_per_atom": 0, "magnetic_order": "none"}, "notes_on_the_results": {"notes": ["The values leave out spin–orbit coupling, which takes the crystal's gap from 2.40 to 2.07 eV, and can move both band edges.", "The remaining notes are on the crystal's structure and ground state.", "The ground state's band edges weren't searched for again with spin–orbit coupling, so its gap with that may be too wide."]}, "run_times": {"this_property": ["The learned potential PET-OMat, first guess at the structure, which DFT may not use (28 atoms): 9 s on 4 vCPUs (AMD EPYC).", "The learned potential PET-OMat, screening and relaxations of candidate slabs, 3 runs (at most 128 atoms): from 71 s (1 face) to 7.0 min (8 faces) on 16 vCPUs, summing to 10 min.", "r²SCAN+rVV10 relaxation in a fixed cell, 8 runs (cell with vacuum): from 44 s (56 atoms, 4 k-points, 6 steps) to 6.8 min (140 atoms, 2 k-points, 6 steps) on 16 vCPUs, summing to 25 min.", "r²SCAN+rVV10 single point, 11 runs (cell with vacuum): from 20 s (56 atoms, 4 k-points) to 1.9 min (84 atoms, 4 k-points) on 16 vCPUs, summing to 11 min.", "r²SCAN+rVV10 single point, 3 runs (28 atoms): from 41 s to 77 s (both of those: 12 k-points) on 4 vCPUs (Intel Xeon), summing to 2.7 min.", "r²SCAN+rVV10 single point with band energies, 5 runs: from 8 s (28 atoms, 3×3×3 k-mesh, bands at 1 k-point) to 5.9 min (140 atoms, 2 k-points, bands at 9 k-points, cell with vacuum) on 16 vCPUs (AMD EPYC), summing to 16 min.", "r²SCAN+rVV10 single point with band energies (28 atoms, 2×2×2 k-mesh, bands at 1 k-point): 37 s on 4 vCPUs (Intel Xeon).", "HSE06 single point with band energies (28 atoms, 2×2×2 k-mesh, bands at 3 k-points): 43 s on 32 vCPUs (AMD EPYC).", "HSE06 single point, 3 runs (cell with vacuum): from 2.0 min (56 atoms, 4 k-points) to 4.1 min (84 atoms, 2 k-points) on 16 vCPUs, summing to 9.7 min.", "Together these used 20 vCPU-hours.", "These runs were for 4 cuts of its faces together."]}}